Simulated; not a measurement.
{"formula": "CsLu7S11", "space_group": "Cmce", "property": "formation and cohesive energy", "units": {"formation energy": "eV per atom", "cohesive energy": "eV per atom"}, "notes": ["The measured volume is a single paper's, mostly at room temperature, and other papers' can differ from it by 1 or 2%.", "These energies are for 0 K, without zero-point motion, and without spin–orbit coupling unless their method names it.", "The starting structure is a measured one from the Crystallography Open Database, with 76 atoms in the primitive cell.", "A method without structure_from relaxed the crystal itself. Its time sums all of its runs on this crystal, with any search of magnetic orders. A method with structure_from starts from that ground state, whose runs its time leaves out, and so does one with relaxed_again_from, which then relaxes the crystal by its own method. Runs on elements and free atoms, which many crystals share, are mostly left out too. Machines differ, so like runs' times can differ severalfold. K-points are counted before symmetry."], "calculated": {"the local density approximation": [{"method": "LDA", "program": "our DFT code", "notes": ["Its PAW files were made for PBE, and in tests two programs' LDA formation energies typically differed by 0.01 eV per atom, and by 0.02 in oxides."], "values": {"formation energy": -2.074}, "volume_above_measured_percent": -6.4, "vCPU_hours": 1.1, "longest_run": "Our DFT code, LDA single point with band energies (76 atoms, 8 k-points, bands at 23 k-points): 64 s on 16 vCPUs (AMD EPYC)"}], "GGAs": [{"method": "BLYP", "program": "our DFT code", "values": {"formation energy": -2.097}, "volume_above_measured_percent": 7.4, "vCPU_hours": 1.4, "longest_run": "Our DFT code, BLYP single point (76 atoms, 18 k-points): 95 s on 16 vCPUs (Intel Xeon)"}, {"method": "PBE", "program": "VASP 6.6.1", "values": {"formation energy": -1.998}, "volume_above_measured_percent": 2.5}, {"method": "PBE", "program": "our DFT code", "values": {"formation energy": -2.008}, "volume_above_measured_percent": 2.0, "vCPU_hours": 1.0, "longest_run": "Our DFT code, PBE relaxation (76 atoms, 8 k-points, 5 steps): 55 s on 16 vCPUs (Intel Xeon)"}, {"method": "PBEsol", "program": "our DFT code", "values": {"formation energy": -2.035}, "volume_above_measured_percent": -2.9, "vCPU_hours": 1.8, "longest_run": "Our DFT code, PBEsol single point (76 atoms, 32 k-points): 2.2 min on 16 vCPUs (Intel Xeon)"}, {"method": "PBEsol", "program": "VASP 6.6.1", "values": {"formation energy": -2.026}, "volume_above_measured_percent": -3.3}, {"method": "revPBE", "program": "our DFT code", "values": {"formation energy": -1.95}, "volume_above_measured_percent": 5.2, "vCPU_hours": 1.1, "longest_run": "Our DFT code, revPBE single point (76 atoms, 18 k-points): 71 s on 16 vCPUs (Intel Xeon)"}, {"method": "RPBE", "program": "our DFT code", "values": {"formation energy": -1.944}, "volume_above_measured_percent": 6.3, "vCPU_hours": 1.1, "longest_run": "Our DFT code, RPBE single point with band energies (76 atoms, 8 k-points, bands at 13 k-points): 60 s on 16 vCPUs (Intel Xeon)"}], "GGAs with dispersion forces": [{"method": "BEEF-vdW", "program": "VASP 6.6.1", "values": {"formation energy": -2.05}, "volume_above_measured_percent": 3.5}, {"method": "optB86b-vdW", "program": "VASP 6.6.1", "values": {"formation energy": -2.105}, "volume_above_measured_percent": -2.0}, {"method": "optB88-vdW", "program": "VASP 6.6.1", "values": {"formation energy": -2.16}, "volume_above_measured_percent": 0.1}, {"method": "PBE+D3", "program": "our DFT code", "values": {"formation energy": -2.071}, "volume_above_measured_percent": -2.1, "vCPU_hours": 1.2, "longest_run": "Our DFT code, PBE+D3 single point with band energies (76 atoms, 8 k-points, bands at 12 k-points): 63 s on 16 vCPUs (AMD EPYC)"}, {"method": "rev-vdW-DF2", "program": "VASP 6.6.1", "values": {"formation energy": -2.094}, "volume_above_measured_percent": -1.4}, {"method": "revPBE+D3", "program": "our DFT code", "values": {"formation energy": -2.094}, "volume_above_measured_percent": -2.9, "vCPU_hours": 1.6, "longest_run": "Our DFT code, revPBE+D3 single point (76 atoms, 32 k-points): 2.1 min on 16 vCPUs (Intel Xeon)"}, {"method": "rVV10", "program": "VASP 6.6.1", "values": {"formation energy": -2.07}, "volume_above_measured_percent": 1.7}, {"method": "vdW-DF-cx", "program": "VASP 6.6.1", "values": {"formation energy": -2.089}, "volume_above_measured_percent": -2.3}, {"method": "vdW-DF2", "program": "VASP 6.6.1", "values": {"formation energy": -2.18}, "volume_above_measured_percent": 7.0}, {"method": "vdW-DF3-opt2", "program": "VASP 6.6.1", "values": {"formation energy": -2.096}, "volume_above_measured_percent": -1.6}], "meta-GGAs": [{"method": "LAK", "program": "VASP 6.6.1", "values": {"formation energy": -2.281}, "volume_above_measured_percent": 2.9, "notes_on_the_results": {"notes": ["Its formation energy is from bcc Cs (space group Im-3m), hcp Lu (space group P6_3/mmc, ferromagnetic in LAK, unlike the real metal) and orthorhombic S₈ (space group Fddd)."]}}, {"method": "MS2", "program": "VASP 6.6.1", "values": {"formation energy": -2.136}, "volume_above_measured_percent": -0.6}, {"method": "r²SCAN", "program": "our DFT code", "values": {"formation energy": -2.301, "cohesive energy": 5.64}, "volume_above_measured_percent": 0.4, "vCPU_hours": 2.4, "longest_run": "Our DFT code, r²SCAN single point with band energies (76 atoms, 8 k-points, bands at 12 k-points): 2.8 min on 16 vCPUs (Intel Xeon)", "notes_on_the_results": {"notes": ["Its formation energy is from bcc Cs (space group Im-3m), hcp Lu (space group P6_3/mmc, ferromagnetic in r²SCAN, unlike the real metal; the moments lower it by about 25 meV per atom) and orthorhombic S₈ (space group Fddd)."]}}, {"method": "r²SCAN", "program": "VASP 6.6.1", "values": {"formation energy": -2.3, "cohesive energy": 5.62}, "volume_above_measured_percent": 1.0, "notes_on_the_results": {"notes": ["Its formation energy is from bcc Cs (space group Im-3m), hcp Lu (space group P6_3/mmc, ferromagnetic in r²SCAN, unlike the real metal; the moments lower it by about 25 meV per atom) and orthorhombic S₈ (space group Fddd)."]}}, {"method": "r²SCAN+D3", "program": "our DFT code", "values": {"formation energy": -2.323}, "volume_above_measured_percent": -1.4, "vCPU_hours": 1.9, "longest_run": "Our DFT code, r²SCAN+D3 single point with band energies (76 atoms, 8 k-points, bands at 12 k-points): 2.0 min on 16 vCPUs (Intel Xeon)", "notes_on_the_results": {"notes": ["Its formation energy is from bcc Cs (space group Im-3m), hcp Lu (space group P6_3/mmc, ferromagnetic in r²SCAN+D3, unlike the real metal; the moments lower it by about 25 meV per atom) and orthorhombic S₈ (space group Fddd)."]}}, {"method": "r²SCAN+D4", "program": "our DFT code", "values": {"formation energy": -2.319}, "volume_above_measured_percent": -0.7, "vCPU_hours": 1.9, "longest_run": "Our DFT code, r²SCAN+D4 single point (76 atoms, 32 k-points): 2.9 min on 16 vCPUs (Intel Xeon)", "notes_on_the_results": {"notes": ["Its formation energy is from bcc Cs (space group Im-3m), hcp Lu (space group P6_3/mmc, ferromagnetic in r²SCAN+D4, unlike the real metal; the moments lower it by about 25 meV per atom) and orthorhombic S₈ (space group Fddd)."]}}, {"method": "r²SCAN+rVV10", "program": "our DFT code", "values": {"formation energy": -2.315, "cohesive energy": 5.83}, "volume_above_measured_percent": -1.3, "vCPU_hours": 1.5, "longest_run": "Our DFT code, r²SCAN+rVV10 single point (76 atoms, 32 k-points): 1.7 min on 16 vCPUs (Intel Xeon)", "notes_on_the_results": {"notes": ["Its formation energy is from bcc Cs (space group Im-3m), hcp Lu (space group P6_3/mmc, ferromagnetic in r²SCAN+rVV10, unlike the real metal; the moments lower it by about 25 meV per atom) and orthorhombic S₈ (space group Fddd)."]}}, {"method": "SCAN", "program": "VASP 6.6.1", "values": {"formation energy": -2.278}, "volume_above_measured_percent": -0.7, "notes_on_the_results": {"notes": ["Its formation energy is from bcc Cs (space group Im-3m), hcp Lu (space group P6_3/mmc, ferromagnetic in SCAN, unlike the real metal) and orthorhombic S₈ (space group Fddd)."]}}], "hybrid functionals": [{"method": "B3LYP", "program": "our DFT code", "values": {"formation energy": -2.308}, "volume_above_measured_percent": 6.0, "vCPU_hours": 5.0, "longest_run": "Our DFT code, B3LYP relaxation (76 atoms, 2 k-points, 6 steps): 3.1 min on 32 vCPUs (Intel Xeon)", "notes_on_the_results": {"notes": ["Its formation energy is from bcc Cs (space group Im-3m), hcp Lu (space group P6_3/mmc, ferromagnetic in the lowest state that our search found in B3LYP, unlike the real metal) and orthorhombic S₈ (space group Fddd)."]}}, {"method": "HSE06", "program": "our DFT code", "values": {"formation energy": -2.218}, "volume_above_measured_percent": 2.0, "vCPU_hours": 5.3, "longest_run": "Our DFT code, HSE06 relaxation (76 atoms, 2 k-points, 5 steps): 3.9 min on 32 vCPUs (AMD EPYC)", "notes_on_the_results": {"notes": ["Its formation energy is from bcc Cs (space group Im-3m), hcp Lu (space group P6_3/mmc, ferromagnetic in the lowest state that our search found in HSE06, unlike the real metal; the moments lower it by about 45 meV per atom) and orthorhombic S₈ (space group Fddd)."]}}, {"method": "HSE06", "program": "VASP 6.6.1", "values": {"formation energy": -2.207}, "volume_above_measured_percent": 2.0, "notes_on_the_results": {"notes": ["Its formation energy is from bcc Cs (space group Im-3m), hcp Lu (space group P6_3/mmc, ferromagnetic in the lowest state that our search found in HSE06, unlike the real metal; the moments lower it by about 45 meV per atom) and orthorhombic S₈ (space group Fddd)."]}}, {"method": "HSE06+D3", "program": "our DFT code", "values": {"formation energy": -2.294}, "volume_above_measured_percent": -3.0, "vCPU_hours": 4.1, "longest_run": "Our DFT code, HSE06+D3 relaxation (76 atoms, 2 k-points, 5 steps): 2.5 min on 32 vCPUs (AMD EPYC)", "notes_on_the_results": {"notes": ["Its formation energy is from bcc Cs (space group Im-3m), hcp Lu (space group P6_3/mmc, ferromagnetic in the lowest state that our search found in HSE06+D3, unlike the real metal; the moments lower it by about 45 meV per atom) and orthorhombic S₈ (space group Fddd)."]}}, {"method": "HSEsol", "program": "our DFT code", "values": {"formation energy": -2.249}, "volume_above_measured_percent": -1.3, "vCPU_hours": 37, "longest_run": "Our DFT code, HSEsol relaxation (76 atoms, 2 k-points, 5 steps): 57 min on 32 vCPUs (Intel Xeon)", "notes_on_the_results": {"notes": ["Its formation energy is from bcc Cs (space group Im-3m), hcp Lu (space group P6_3/mmc, ferromagnetic in the lowest state that our search found in HSEsol, unlike the real metal) and orthorhombic S₈ (space group Fddd)."]}}, {"method": "PBE0", "program": "our DFT code", "values": {"formation energy": -2.232}, "volume_above_measured_percent": 1.9, "vCPU_hours": 5.4, "longest_run": "Our DFT code, PBE0 single point (76 atoms, 4 k-points): 4.0 min on 32 vCPUs (AMD EPYC)", "notes_on_the_results": {"notes": ["Its formation energy is from bcc Cs (space group Im-3m), hcp Lu (space group P6_3/mmc, ferromagnetic in the lowest state that our search found in PBE0, unlike the real metal) and orthorhombic S₈ (space group Fddd)."]}}, {"method": "r²SCAN0", "program": "our DFT code", "values": {"formation energy": -2.405}, "volume_above_measured_percent": 1.1, "vCPU_hours": 6.7, "longest_run": "Our DFT code, r²SCAN0 relaxation (76 atoms, 2 k-points, 5 steps): 6.6 min on 32 vCPUs (AMD EPYC)", "notes_on_the_results": {"notes": ["Its formation energy is from bcc Cs (space group Im-3m), hcp Lu (space group P6_3/mmc, ferromagnetic in the lowest state that our search found in r²SCAN0, unlike the real metal) and orthorhombic S₈ (space group Fddd)."]}}, {"method": "r²SCANh", "program": "our DFT code", "values": {"formation energy": -2.346}, "volume_above_measured_percent": 0.8, "vCPU_hours": 4.0, "longest_run": "Our DFT code, r²SCANh relaxation (76 atoms, 2 k-points, 5 steps): 2.1 min on 32 vCPUs (AMD EPYC)", "notes_on_the_results": {"notes": ["Its formation energy is from bcc Cs (space group Im-3m), hcp Lu (space group P6_3/mmc, ferromagnetic in the lowest state that our search found in r²SCANh, unlike the real metal) and orthorhombic S₈ (space group Fddd)."]}}]}, "without_a_value": [{"methods": ["AM05 in VASP"], "why": "It ran, and gave no value of this that we count. Its report says: Elemental S couldn't be calculated in AM05, so there is no formation energy."}, {"methods": ["r²SCAN in ABINIT"]}, {"methods": ["revTPSS in VASP"], "why": "Our set-up doesn't run it."}, {"methods": ["r²SCAN-L in VASP"], "why": "Our set-up doesn't run it."}, {"methods": ["OFR2 in VASP"], "why": "Our set-up doesn't run it."}]}